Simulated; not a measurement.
{"formula": "Sr2MnPt2", "space_group": "Immm", "property": "relaxed structure and formation energy", "method": {"name": "r²SCAN", "program": "our DFT code", "known_error": "On magnetic metals in our tests, it missed measured formation enthalpies by 0.08 eV per atom and volumes by 2% on average. Its competing phases and elements may have used any of our builds. Put on one zero, their energies agreed within 0.13 meV per atom in nine of ten, but about one magnetic run in fifty ended in another state."}, "notes": ["A learned potential took the relaxation's first steps, and DFT finished it. No distortion of lower symmetry was looked for, except any that an order of spins or orbitals brings, so the crystal may be unstable against one.", "The values with spin–orbit coupling rest on a further run, with no atom moved and the spins started along c. All the others leave it out. In our tests on six compounds, our DFT code and VASP differed by 0.01 eV per atom on average in the coupling's effect on the formation energy.", "The hull is built from a list of measured and predicted phases of these elements, in the same method. Most of those were relaxed by a learned potential and then loosely by DFT, which in a few left the potential's cell as it was.", "In our tests the cohesive energies of 22 transition metals missed by 0.4 eV per atom on average, and a compound carries its elements' errors in proportion.", "The states at the Fermi level are averaged over about 0.1 eV.", "Our list of phases has no other structure of this formula, so none was compared.", "r²SCAN can give a metal moments that are too large, or that the real one lacks, and can choose the wrong order."], "values": {"formation_energy_eV_per_atom": -0.743, "energy_above_hull_meV_per_atom": 15, "cohesive_energy_eV_per_atom": 4.38, "band_gap_eV": 0.0, "states_at_fermi_level_per_eV_per_atom": 0.47, "unenhanced_sommerfeld_coefficient_mJ_per_K2_per_mol_of_atoms": 1.12, "density_g_per_cm3": 8.59, "volume_Å3_per_atom": 23.99, "magnetic_order": "antiferromagnetic", "kind_of_order_is_decided_in_this_method": true, "net_moment_μB_per_formula_unit": 0.0, "formation_energy_with_spin_orbit_eV_per_atom": -0.712, "band_gap_with_spin_orbit_eV": 0.0, "states_at_fermi_level_with_spin_orbit_per_eV_per_atom": 0.51, "dimensions_of_bonding": 3, "is_polar": false, "nearest_neighbours_Å": {"Mn–Pt": 2.64, "Sr–Pt": 3.21}, "neighbours": {"Sr": "6 Pt (4 at 3.21 and 2 at 3.23 Å), 4 Mn (2 at 3.45 and 2 at 3.60 Å) and 5 Sr (1 at 3.75 and 4 at 3.76 Å)", "Mn": "4 Pt at 2.64 Å and 8 Sr (4 at 3.45 and 4 at 3.60 Å) [icosahedron]", "Pt": "2 Mn at 2.64 Å, 2 Pt at 2.82 and 2.96 Å and 6 Sr (4 at 3.21 and 2 at 3.23 Å)"}, "lowest_mixture_of_other_formulas": [{"formula": "SrPt", "space_group": "P6_3/mmc", "share_of_atoms": 0.4, "formation_energy_eV_per_atom": -0.902, "structure_is_by_analogy": true}, {"formula": "Sr3Pt2", "space_group": "R-3", "share_of_atoms": 0.333, "formation_energy_eV_per_atom": -0.808, "structure_is_from": "the Materials Project"}, {"formula": "Mn3Pt", "space_group": "I4/mmm", "share_of_atoms": 0.267, "formation_energy_eV_per_atom": -0.479, "structure_is_by_analogy": true}], "energy_above_that_mixture_meV_per_atom": 15}, "structure": {"cell": {"a": 4.373, "b": 5.784, "c": 9.485}, "sites": [["Sr", "4i", 0, 0, 0.3021], ["Mn", "2b", 0, 0.5, 0.5], ["Pt", "4g", 0, 0.2558, 0]], "relaxed_in": "r²SCAN", "before_relaxation": {"source": "a calculated one from the Alexandria database", "space_group": "Immm", "cell": {"a": 4.36, "b": 5.84, "c": 9.53}, "sites": [["Sr", "4i", 0, 0, 0.3011], ["Mn", "2b", 0, 0.5, 0.5], ["Pt", "4g", 0, 0.2571, 0]]}}, "notes_on_the_results": {"notes": ["The formation energy is relative to fcc Sr (ferromagnetic in r²SCAN, unlike the real metal; the moments lower that metal by about 8 meV per Sr atom), antiferromagnetic δ-Mn (lower in r²SCAN than its usual form) and fcc Pt."]}, "run_times": {"relaxation_and_ground_state": ["The learned potential PET-OMat, first guess at the structure, which DFT may not use (5 atoms): 8 s on 4 vCPUs (Intel Xeon).", "Our DFT code, r²SCAN single point, 5 runs (spin-polarised): from 8 s (5 atoms, 80 k-points) to 26 s (5 atoms, 784 k-points) on 4 vCPUs (AMD EPYC), summing to 73 s.", "Our DFT code, r²SCAN single point, 6 runs (spin-polarised): from 5 s (10 atoms, 128 k-points, light settings) to 33 s (20 atoms, 96 k-points, light settings) on 16 vCPUs, summing to 77 s.", "Our DFT code, r²SCAN relaxation, 4 runs (spin-polarised): from 12 s (5 atoms, 784 k-points, 4 steps) to 36 s (10 atoms, 405 k-points, 4 steps) on 16 vCPUs, summing to 89 s.", "Our DFT code, r²SCAN single point with band energies (10 atoms, 405 k-points, bands at 264 k-points, spin-polarised): 40 s on 16 vCPUs (Intel Xeon).", "Our DFT code, r²SCAN single point with density of states (10 atoms, 75 k-points, 600-point k-mesh for the density of states, spin-polarised): 13 s on 16 vCPUs (AMD EPYC).", "Our DFT code, r²SCAN+SOC single point with density of states (10 atoms, 75 k-points, 600-point k-mesh for the density of states): 59 s on 16 vCPUs (AMD EPYC).", "Together these used 80 vCPU-minutes."]}}